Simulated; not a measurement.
{"formula": "CaAu6Zn3", "space_group": "P1", "property": "Bader charges", "method": {"name": "r²SCAN, with Bader's analysis of the density", "program": "our DFT code", "known_error": "In our tests on over 100 crystals, our DFT code's and VASP's mean charges of an element differed by 0.01 e in the median, and by about 0.3 e at most, in perchlorates, where our DFT code's match a calculation with all the electrons."}, "notes": ["Sites are numbered by element in the order of the structure's list, and are given only where an element's atoms differ by 0.05 e or more.", "A Bader charge is not an oxidation state: in a salt it's usually smaller, and in an alloy it also counts how the atoms share the space.", "Our own script averages the atoms' charges, and gives any maximum of the density on a bond between two like atoms of a non-metal or metalloid to those atoms.", "Electrons between the atoms, as in an electride, count as an atom's unless the density has a maximum there.", "The values leave out spin–orbit coupling."], "structure": {"cell": {"a": 5.636, "b": 5.691, "c": 7.425, "alpha": 67.7, "beta": 67.75, "gamma": 60.2}, "sites": [["Ca", "1a", 0, 0, 0], ["Au", "1a", 0.0734, 0.5697, 0.7861], ["Au", "1a", 0.3222, 0.8688, 0.401], ["Au", "1a", 0.4047, 0.3255, 0.4038], ["Au", "1a", 0.5691, 0.5681, 0.7884], ["Au", "1a", 0.5682, 0.0733, 0.789], ["Au", "1a", 0.8659, 0.4062, 0.4043], ["Zn", "1a", 0.2985, 0.3016, 0.0993], ["Zn", "1a", 0.6344, 0.6344, 0.097], ["Zn", "1a", 0.8381, 0.8447, 0.4711]], "relaxed_in": "r²SCAN", "starting_structure": "a calculated one from the Alexandria database"}, "values": {"mean_charges_e": {"Ca": 1.48, "Au": -0.49, "Zn": 0.48}, "charges_of_unlike_sites_e": {"Au1": -0.53, "Au2": -0.45, "Au3": -0.43, "Au4": -0.54, "Au5": -0.54, "Au6": -0.43}, "mean_basin_volumes_Å3": {"Ca": 14.3, "Au": 21.8, "Zn": 13.5}}, "ground_state": {"method": "r²SCAN", "program": "our DFT code", "energy_above_hull_meV_per_atom": 77, "magnetic_order": "none"}, "notes_on_the_results": {"notes": ["The remaining notes are on the crystal's structure and ground state.", "The crystal's structure is within 0.1 Å of space group R3."]}, "run_times": {"this_property": ["Our DFT code, r²SCAN single point with Bader charges (10 atoms, 567 k-points): 48 s on 16 vCPUs (AMD EPYC)."]}}